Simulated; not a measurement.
{"formula": "SrLaMnWO6", "space_group": "I-4", "property": "phonon spectrum", "method": {"name": "harmonic phonons by finite displacements in r²SCAN+U", "program": "Our DFT code for the forces and phonopy 4.13 for the interpolation, with our own scripts for the force constants and sums", "known_error": "In our tests of r²SCAN, 11 of 136 crystals with a measured structure had an imaginary mode, and in 7 crystals whose lowest mode was at 20i to 73i cm⁻¹, VASP's lay within 9 cm⁻¹ of it."}, "notes": ["The force constants are from frozen waves at 4 distinct wavevectors, on a superlattice that is at least 11 Å across.", "The LO–TO splitting is from Born charges and ε∞ found by perturbation theory in our DFT code with PBEsol+U, on the crystal as relaxed in PBEsol+U, with a U of 3.9 eV on Mn and 6.2 eV on W, so the longitudinal modes and the highest frequency are less sure than the rest.", "The zone's boundary is listed only where a wave doubles the cell.", "The dispersion's lines are in the reciprocal axes of the conventional cell, and run from Γ up to the wave that doubles the primitive cell. A point with * is interpolated, which is least sure for the lowest branches, and can make a real mode imaginary. At ζ = 0 the longitudinal modes have their shift for that direction.", "A negative frequency is an imaginary one.", "Wavevectors q are in the reciprocal axes of the conventional cell.", "The values leave out spin–orbit coupling.", "The remaining notes are on the crystal's structure and ground state.", "The gap in r²SCAN+U may be too narrow, but a U on Mo or W can also open a gap in a crystal that is really a metal.", "The magnetic orders were compared without spin–orbit coupling, which is strong on W, and can change which is lowest.", "r²SCAN+U can choose the wrong magnetic order, or give one to a crystal that really has none."], "caution": "Some of these results are doubtful; see the notes after them.", "structure": {"cell": {"a": 5.733, "c": 8.002}, "sites": [["Sr", "2a", 0, 0, 0], ["La", "2b", 0, 0, 0.5], ["Mn", "2c", 0, 0.5, 0.25], ["W", "2d", 0, 0.5, 0.75], ["O", "4f", 0, 0.5, 0.5123], ["O", "8g", 0.1792, 0.1978, 0.7379]], "relaxed_in": "r²SCAN+U (U = 1.7 eV on Mn and 3 eV on W)", "starting_structure": "a calculated one from the Materials Project"}, "values": {"has_imaginary_modes": true, "most_imaginary_frequency_cm-1": -115, "most_imaginary_at": "Γ", "highest_frequency_cm-1": 809, "optical_frequencies_at_gamma_cm-1": [-115, -115, 91, 91, 128, 128, 142, 144, 173, 173, 225, 225, 254, 257, 291, 291, 292, 337, 357, 358, 358, 526, 526, 559, 567, 645, 803], "frequencies_at_zone_boundary_cm-1": {"q = (1/2, 1/2, 0)": [-94, 72, 86, 90, 90, 99, 119, 129, 130, 134, 167, 181, 202, 228, 238, 247, 262, 267, 303, 305, 348, 364, 395, 424, 526, 542, 567, 633, 659, 801], "q = (1/2, 0, 1/2)": [-20, 61, 65, 74, 78, 100, 111, 127, 133, 136, 167, 198, 206, 212, 220, 244, 248, 298, 303, 321, 338, 344, 396, 431, 498, 530, 582, 604, 726, 799], "q = (0, 0, 1)": [32, 32, 77, 77, 82, 106, 106, 134, 164, 164, 167, 193, 193, 240, 247, 248, 248, 305, 308, 308, 334, 334, 393, 459, 518, 518, 564, 654, 674, 804]}, "dispersion_cm-1": {"(ζ, 0, 0)": {"ζ = 0": [-115, -110, 0, 0, 0, 91, 128, 128, 142, 144, 151, 173, 212, 225, 232, 254, 257, 291, 292, 337, 350, 357, 358, 394, 526, 559, 567, 639, 645, 803], "ζ = 1/2*": [-48, 46, 75, 85, 98, 106, 113, 119, 129, 141, 146, 189, 205, 212, 232, 251, 257, 287, 299, 329, 335, 347, 389, 429, 491, 543, 580, 646, 662, 804], "ζ = 1": [32, 32, 77, 77, 82, 106, 106, 134, 164, 164, 167, 193, 193, 240, 247, 248, 248, 305, 308, 308, 334, 334, 393, 459, 518, 518, 564, 654, 674, 804]}, "(ζ, ζ, 0)": {"ζ = 0": [-115, -110, 0, 0, 0, 91, 128, 128, 142, 144, 151, 173, 212, 225, 232, 254, 257, 291, 292, 337, 350, 357, 358, 394, 526, 559, 567, 639, 645, 803], "ζ = 1/4*": [-108, 54, 57, 60, 95, 101, 114, 122, 131, 138, 153, 171, 192, 223, 236, 250, 257, 280, 299, 317, 350, 358, 384, 412, 526, 540, 567, 637, 661, 803], "ζ = 1/2": [-94, 72, 86, 90, 90, 99, 119, 129, 130, 134, 167, 181, 202, 228, 238, 247, 262, 267, 303, 305, 348, 364, 395, 424, 526, 542, 567, 633, 659, 801]}, "(0, 0, ζ)": {"ζ = 0": [-115, -115, 0, 0, 0, 91, 91, 128, 128, 143, 160, 173, 173, 225, 225, 257, 275, 291, 291, 337, 356, 358, 358, 443, 526, 526, 560, 567, 760, 803], "ζ = 1/2*": [-66, -66, 56, 56, 104, 104, 109, 124, 127, 127, 180, 185, 185, 241, 241, 241, 246, 296, 296, 305, 352, 352, 383, 454, 524, 524, 563, 588, 741, 809], "ζ = 1": [32, 32, 77, 77, 82, 106, 106, 134, 164, 164, 167, 193, 193, 240, 247, 248, 248, 305, 308, 308, 334, 334, 393, 459, 518, 518, 564, 654, 674, 804]}}, "density_of_states": {"bin_width_cm-1": 50, "percent_of_modes": [2, 12, 16, 8, 12, 7, 11, 5, 3, 1, 6, 4, 3, 2, 2, 1, 3], "percent_imaginary": 3.1}, "mean_frequency_cm-1": null, "zero_point_energy_meV_per_atom": null, "vibrational_entropy_J_per_K_mol_atoms": null, "isochoric_heat_capacity_J_per_K_mol_atoms": null}, "ground_state": {"method": "r²SCAN+U", "program": "our DFT code", "energy_above_hull_meV_per_atom": 47, "magnetic_order": "antiferromagnetic"}, "notes_on_the_results": {"notes": ["There are imaginary modes at 3 of the 4 wavevectors that were calculated. The lowest calculated mode is 115i cm⁻¹ at Γ. It has 91% of its kinetic energy on O. O moves furthest. So the crystal would distort at 0 K, unless zero-point motion prevents it. Heat can make such a structure stable, which harmonic phonons can't show.", "The optical frequencies at Γ are without the shift of the longitudinal modes, which takes none above the highest.", "The sums over the modes don't count as values, since they need every mode to be real. With every imaginary mode, which is 3.1% of all, taken as a real one of the same size, the sums over the zone give a mean frequency of 287 cm⁻¹, a zero-point energy of 53.4 meV per atom, and at 298 K an entropy of 26.1 and a heat capacity of 20.6 J/(K·mol of atoms). The lowest gap in the spectrum runs from 459 to 491 cm⁻¹.", "The forces are those of its calculated antiferromagnetic order at 0 K.", "The remaining notes are on the crystal's structure and ground state.", "The lowest calculated mixture of competing phases rests on the fitted energy of W, with which that metal's compounds are usually off by 0.1 eV for each of its atoms, and seldom by over 0.3. Alloys and other metal-rich compounds of W are left out in r²SCAN+U, and one of them might lower the mixture."]}, "run_times": {"this_property": ["Our DFT code, r²SCAN+U single point, 75 runs (spin-polarised): from 16 s (20 atoms, 108 k-points) to 2.0 min (40 atoms, 54 k-points) on 16 vCPUs, summing to 68 min.", "Our DFT code, PBEsol+U single point, 5 runs (20 atoms, spin-polarised): from 12 s (36 k-points, light settings) to 34 s (150 k-points) on 4 vCPUs (AMD EPYC), summing to 1.7 min.", "Our DFT code, PBEsol+U search for the lowest filling of the orbitals, 2 runs (20 atoms, 18 k-points, spin-polarised, light settings): 9 s to 1.9 min each on 4 vCPUs (AMD EPYC).", "Our DFT code, PBEsol+U relaxation (20 atoms, 36 k-points, spin-polarised, 6 steps): 13 s on 16 vCPUs (AMD EPYC).", "Our DFT code, PBEsol+U single point with band energies, 2 runs (20 atoms, 150 k-points, spin-polarised): 18 s (bands at 28 k-points) and 24 s (bands at 53 k-points) on 16 vCPUs (AMD EPYC).", "Our DFT code, PBEsol+U DFPT permittivity and Born charges with their ground state (20 atoms, 64 k-points, further k-points of its own for the field's response, spin-polarised): 26 s on 16 vCPUs (AMD EPYC).", "phonopy, phonon spectrum and thermal properties from given force constants (10 atoms): 5 s on 4 vCPUs (AMD EPYC).", "phonopy, phonon density of states from given force constants (10 atoms): 3 s on 4 vCPUs (AMD EPYC).", "phonopy, phonon dispersion from given force constants (10 atoms): 2 s on 4 vCPUs (AMD EPYC).", "Together these used 19 vCPU-hours."]}}